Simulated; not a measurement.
{"film": "amorphous In–Ga–Zn oxide (In:Ga:Zn = 2:2:1)", "defect": "one added H", "method": "Plane-wave PAW DFT in VASP 6.6.1, with the potentials In_d, Ga_d_GW, Zn, O and H, at 450 eV, in a periodic amorphous cell of about 72 metal atoms, made self-consistent at the one k-point (¼, ¼, ¼). Each run begins with a rough one in PBEsol, which in a charged cell gives a BRMIX warning, as it starts from neutral atoms. Every run is a single point at a structure that r²SCAN relaxed in our DFT code, in a cell that a learned potential had quenched. A defect's structure is a minimum from a search about one site. It needn't be the lowest there, nor its charge the stable one. The cell has one defect for about 100 O, and a uniform background cancels any charge. Its O are matched to the perfect film's by the least movement, which also names any vacant site, and a distance from the defect is from the nearest of that site and its H. r²SCAN and LAK are meta-GGAs, and HSE06 is a screened hybrid. A quadrupole coupling, as NMR sees it, is C_Q = eQV_zz/h, where V_zz is the largest principal value in size of the electric field gradient at the nucleus, with the atoms at rest and no spin. η is that tensor's asymmetry, from 0 to 1, and near 1 the sign of C_Q means little. Q is 2.85783 for ²H, −25.58 for ¹⁷O, 772 for ¹¹⁵In, 107 for ⁷¹Ga and 122 for ⁶⁷Zn, in mb (Pyykkö, Mol. Phys. 116, 1328, 2018), the last good to 8%. The cores are frozen, so their polarisation is left out. The atoms described are any H, any hydroxyl's O, the nearest metal to any H on metal and, where electrons are trapped, the nearby metal or pair of metals whose spheres gain most s electrons in r²SCAN. Beside an H, those must also match the metals that hold the electrons in our DFT code. If that leaves no O or no metal, the most changed one is added, which is that within 4 Å whose 1s level the defect moves most, up or down. In, Ga and Zn count as bonded to O within 2.65, 2.35 and 2.5 Å, and to H within 2.45, 2.2 and 2.25, and H to O within 1.3.", "film's_making": "The film is modelled by 8 cubic, periodic and stoichiometric cells of 168 atoms, with no surface and no hydrogen of their own. A learned potential cooled each from a melt, at 10 K/ps from 1,900 to 700 K, at no pressure. r²SCAN relaxed the cells to zero pressure, though a cube keeps a shear stress of about 1 GPa, and aged them: it put a vacancy (neutral, and +2) or a proton at each O, or a hydride beside each metal atom, relaxed, undid that and relaxed again, and kept any form that was over 0.04 eV lower with no O–O or metal–metal bond. A wider search can still find lower ones. A sputtered or ALD film isn't made so, and its structure may differ.", "known_errors": "Against PySCF's r²SCAN with all electrons in 11 small molecules, the gradients at In, Ga and Zn were on average 10 to 12% too small with the usual potentials, and 2 to 4% with semicore ones, which free the next s and p shells. With either they were about 4% too small at O, and 3% too large at H. In four cells of amorphous InGaZnO₄, semicore potentials raised In's by 10%, Ga's by 9% and Zn's by 4%. No value here is corrected for that. In five defects' cells with the usual potentials, a cutoff of 600 eV or four k-points moved an element's in r²SCAN by under 1% on average. No larger cell was tried, and no second code has repeated a film.", "lab_check": "Against seven measured couplings of Zn, Ga and O in crystalline oxides and hydroxides, r²SCAN's median miss was 20%, which misses our bar of 15%, LAK's 20% and HSE06's 18%. r²SCAN's were 20 to 26% too small at three Ga, 43% at the one Zn, and up to 17% too large at three O. With semicore potentials, which we tried afterwards, its median miss was 18%. We found none at In or H, or in a film.", "series": "Quadrupole couplings: added H atoms in amorphous In–Ga–Zn oxide (In:Ga:Zn = 2:2:1)", "cell": {"name": "cell 1, site 134", "atoms_with_no_defect": "In28 Ga28 Zn14 O98", "side_Å": 12.92, "film's_density_g/cm³": 5.88}, "charge": "+1", "hydrogen_is": "a hydroxyl", "atoms_within_4_Å_of_the_defect_or_described_below,_by_their_numbers_in_this_cell,_xyz_in_Å": "H 168: 0.00 0.00 0.00; O 138: -0.16 0.50 -0.82; O 71: -1.67 -0.96 1.00; Zn 67: 0.57 2.24 -0.21; O 118: 0.71 1.47 1.70; O 97: 1.32 -1.34 1.66; In 3: -2.05 -1.15 -0.96; Zn 68: 1.30 -2.24 0.02; O 134: -0.15 -2.26 -1.27; In 2: 0.73 -0.59 -2.47; In 15: -1.28 0.60 2.36; O 96: 2.45 -1.41 -1.33; In 4: 2.48 0.24 2.19; O 72: -2.22 2.17 1.35; O 76: 2.32 2.34 -1.05; O 152: -1.38 -0.48 -3.17; Ga 43: 0.29 -2.18 2.94; O 127: -3.55 0.24 -1.60; O 87: -0.51 3.85 -0.45; O 149: 1.18 1.17 -3.55; O 106: -0.61 -0.83 3.80; O 117: 3.88 0.60 0.68", "nuclei": [{"nucleus": "²H of atom 168", "is": "a hydroxyl's H", "neighbours_(and_how_many_O_each_metal_has)": "nearest O at 0.971 and 2.17 Å; its O has Zn at 1.99 Å (4 O), In at 2.16 Å (6 O), In at 2.51 Å (6 O)", "C_Q_MHz": {"r²SCAN": 0.278, "LAK": 0.277, "HSE06": 0.28}, "η": {"r²SCAN": 0.06, "LAK": 0.06, "HSE06": 0.06}}, {"nucleus": "¹⁷O of atom 138", "is": "a hydroxyl's O", "neighbours_(and_how_many_O_each_metal_has)": "Zn at 1.99 Å (4 O), In at 2.16 Å (6 O), In at 2.51 Å (6 O); H at 0.971 Å", "from_the_defect_Å": 0.97, "in_the_perfect_film": "Zn at 1.94 Å (4 O), In at 2.14 Å (6 O), In at 2.22 Å (5 O), Ga at 2.24 Å (5 O)", "moved_from_there_Å": 0.7, "in_the_perfect_film_in_r²SCAN": {"C_Q_MHz": 2.75, "η": 0.7}, "C_Q_MHz": {"r²SCAN": -5.96, "LAK": -6.31, "HSE06": -5.95}, "η": {"r²SCAN": 0.46, "LAK": 0.39, "HSE06": 0.49}}, {"nucleus": "¹¹⁵In of atom 3", "is": "the most changed metal within 4 Å", "neighbours": "O at 2.01, 2.10, 2.14, 2.21, 2.39 and 2.51 Å; nearest metal Ga at 2.96 Å", "from_the_defect_Å": 2.54, "in_the_perfect_film": "O at 2.00, 2.13, 2.13, 2.18 and 2.22 Å; nearest metal Ga at 2.83 Å", "moved_from_there_Å": 0.13, "in_the_perfect_film_in_r²SCAN": {"C_Q_MHz": 227, "η": 0.81}, "C_Q_MHz": {"r²SCAN": 328, "LAK": 326, "HSE06": 341}, "η": {"r²SCAN": 0.7, "LAK": 0.7, "HSE06": 0.71}}], "other_atoms_within_4_Å": {"columns": "the atom (and its neighbours), its distance from the defect in Å, C_Q in MHz in the perfect film in r²SCAN, the same here in r²SCAN, LAK and HSE06, and η here in r²SCAN", "rows": ["O 71 (In3) 2.17 4.46 5.14 4.76 5.42 0.61", "Zn 67 (4 O) 2.32 -11.9 16.8 17.0 17.1 0.51", "O 118 (In2GaZn) 2.36 1.83 1.42 1.37 1.46 0.49", "O 97 (InGaZn) 2.51 5.80 5.43 5.09 5.62 0.33", "Zn 68 (4 O) 2.60 34.4 28.0 28.6 28.3 0.62", "O 134 (In3Zn) 2.60 -2.76 -2.63 -2.50 -2.85 0.57", "In 2 (6 O) 2.64 166 148 146 154 0.30", "In 15 (6 O) 2.75 -166 -189 -187 -200 0.84", "O 96 (In2Zn2) 3.12 -1.50 1.52 1.42 1.64 0.60", "In 4 (5 O) 3.32 -189 -173 -173 -182 0.59", "O 72 (In2Ga) 3.39 5.11 5.14 4.73 5.40 0.55", "O 76 (Ga2Zn) 3.46 5.32 5.16 4.76 5.39 0.63", "O 152 (In3Ga, was In2Ga) 3.49 -4.28 -3.61 -3.42 -3.70 0.84", "Ga 43 (4 O) 3.68 -13.4 -12.1 -12.1 -12.6 0.72", "O 127 (In2Ga) 3.90 2.76 3.01 2.74 3.17 0.38", "O 87 (Ga2Zn) 3.91 6.11 6.19 5.72 6.36 0.63", "O 149 (In2Ga) 3.92 5.52 5.86 5.46 6.14 0.21", "O 106 (In2Ga) 3.94 4.69 4.82 4.47 5.08 0.39", "O 117 (In2Ga) 3.99 4.98 5.03 4.65 5.28 0.59"]}, "run_times": ["r²SCAN ground state, with core levels and field gradients, in VASP, 2 runs (168 to 169 atoms): 803 to 822 s each on 16 vCPUs (AMD EPYC, Intel Xeon).", "LAK ground state, with core levels and field gradients, in VASP (169 atoms): 1,067 s on 16 vCPUs (AMD EPYC).", "HSE06 ground state, with core levels and field gradients, in VASP (169 atoms): 4,452 s on 16 vCPUs (AMD EPYC)."]}